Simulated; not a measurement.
{"formula": "BaSrSn", "space_group": "Pnma", "property": "phonon spectrum", "method": {"name": "harmonic phonons by finite displacements in r²SCAN", "program": "The DFT code for the forces and phonopy 4.13 for the interpolation, with our own scripts for the force constants and sums", "known_error": "In our tests of r²SCAN on insulators without moments, the highest optical frequency at Γ, without any longitudinal shift, was typically 1.3% from the measured one (91 crystals) and the entropy at 298 K 1.2% (62), with nine in ten within about 6 and 4%, but one soft polar mode was 30% too low."}, "notes": ["The force constants are from frozen waves at 8 distinct wavevectors, on a superlattice that is at least 11 Å across.", "The LO–TO splitting is from Born charges and ε∞ found by perturbation theory with r²SCAN.", "The optical frequencies at Γ are without the shift of the longitudinal modes.", "The sums over the modes are given whether or not the crystal survives to each temperature, and leave out anharmonicity and thermal expansion.", "An instability between the calculated wavevectors could be missed, as could a weak one to a uniform strain.", "The Debye temperature is that of a Debye spectrum with the same mean frequency, and can lie far from the usual one, which rests on the sound waves.", "The dispersion's lines are in the reciprocal axes of the conventional cell, and run from Γ up to the wave that doubles the primitive cell. A point with * is interpolated, which is least sure for the lowest branches, and can make a real mode imaginary. At ζ = 0 the longitudinal modes have their shift for that direction.", "Wavevectors q are in the reciprocal axes of the conventional cell.", "The values leave out spin–orbit coupling."], "caution": "The crystal's structure or ground state is in some doubt; see the notes after the results.", "structure": {"cell": {"a": 8.239, "b": 5.645, "c": 10.618}, "sites": [["Ba", "4c", 0.1676, 0.25, 0.0782], ["Sr", "4c", 0.0168, 0.25, 0.6801], ["Sn", "4c", 0.2336, 0.25, 0.3985]], "relaxed_in": "r²SCAN", "starting_structure": "a calculated one from the Open Quantum Materials Database"}, "values": {"has_imaginary_modes": false, "highest_frequency_cm-1": 130, "optical_frequencies_at_gamma_cm-1": [34, 43, 46, 47, 54, 55, 57, 60, 67, 73, 77, 78, 78, 78, 79, 81, 81, 82, 87, 91, 97, 98, 99, 103, 107, 109, 112, 114, 114, 117, 118, 118, 122], "highest_longitudinal_frequency_at_gamma_cm-1": 130, "frequencies_at_zone_boundary_cm-1": {"q = (1/2, 1/2, 0)": [14, 14, 14, 14, 55, 55, 55, 55, 66, 66, 66, 66, 71, 71, 71, 71, 81, 81, 81, 81, 94, 94, 94, 94, 98, 98, 98, 98, 114, 114, 114, 114, 119, 119, 119, 119], "q = (0, 0, 1/2)": [20, 20, 26, 26, 44, 44, 54, 54, 61, 61, 63, 63, 71, 71, 73, 73, 80, 80, 81, 81, 87, 87, 89, 89, 99, 99, 108, 108, 110, 110, 116, 116, 117, 117, 128, 128], "q = (1/2, 0, 1/2)": [21, 21, 35, 35, 41, 41, 51, 51, 57, 57, 58, 58, 70, 70, 73, 73, 84, 84, 86, 86, 87, 87, 92, 92, 100, 100, 105, 105, 110, 110, 113, 113, 119, 119, 124, 124], "q = (1/2, 1/2, 1/2)": [23, 23, 23, 23, 51, 51, 51, 51, 64, 64, 64, 64, 75, 75, 75, 75, 80, 80, 80, 80, 94, 94, 94, 94, 99, 99, 99, 99, 110, 110, 110, 110, 121, 121, 121, 121], "q = (1/2, 0, 0)": [23, 23, 30, 30, 33, 33, 49, 49, 53, 53, 67, 67, 70, 70, 71, 71, 74, 74, 88, 88, 94, 94, 95, 95, 108, 108, 109, 109, 110, 110, 114, 114, 116, 116, 117, 117], "q = (0, 1/2, 1/2)": [36, 36, 48, 48, 50, 50, 51, 51, 55, 55, 61, 61, 72, 72, 73, 73, 80, 80, 81, 81, 91, 91, 94, 94, 97, 97, 98, 98, 106, 106, 115, 115, 118, 118, 127, 127], "q = (0, 1/2, 0)": [38, 38, 44, 44, 44, 44, 49, 49, 57, 57, 62, 62, 72, 72, 77, 77, 77, 77, 85, 85, 89, 89, 92, 92, 100, 100, 101, 101, 109, 109, 116, 116, 119, 119, 120, 120]}, "dispersion_cm-1": {"(ζ, 0, 0)": {"ζ = 0": [0, 0, 0, 34, 43, 46, 47, 55, 57, 57, 60, 67, 73, 77, 78, 78, 79, 79, 81, 81, 87, 91, 95, 97, 99, 103, 107, 108, 109, 112, 114, 114, 117, 118, 118, 122], "ζ = 1/4*": [17, 18, 19, 34, 36, 40, 47, 54, 55, 56, 59, 66, 68, 71, 74, 75, 78, 81, 85, 88, 89, 92, 95, 97, 101, 104, 108, 110, 111, 112, 113, 115, 116, 117, 117, 121], "ζ = 1/2": [23, 23, 30, 30, 33, 33, 49, 49, 53, 53, 67, 67, 70, 70, 71, 71, 74, 74, 88, 88, 94, 94, 95, 95, 108, 108, 109, 109, 110, 110, 114, 114, 116, 116, 117, 117]}, "(0, ζ, 0)": {"ζ = 0": [0, 0, 0, 34, 43, 46, 47, 54, 55, 57, 60, 67, 73, 77, 78, 78, 78, 79, 81, 81, 82, 91, 97, 98, 98, 99, 103, 109, 112, 114, 114, 117, 118, 118, 122, 124], "ζ = 1/4*": [24, 28, 39, 40, 43, 48, 50, 51, 53, 56, 62, 64, 70, 71, 77, 78, 78, 80, 84, 84, 89, 90, 90, 95, 97, 102, 103, 105, 107, 112, 113, 118, 118, 120, 121, 124], "ζ = 1/2": [38, 38, 44, 44, 44, 44, 49, 49, 57, 57, 62, 62, 72, 72, 77, 77, 77, 77, 85, 85, 89, 89, 92, 92, 100, 100, 101, 101, 109, 109, 116, 116, 119, 119, 120, 120]}, "(0, 0, ζ)": {"ζ = 0": [0, 0, 0, 34, 44, 46, 47, 54, 55, 57, 60, 67, 73, 77, 78, 78, 79, 79, 81, 81, 82, 87, 97, 98, 98, 99, 103, 107, 109, 112, 114, 117, 117, 118, 122, 130], "ζ = 1/4*": [10, 13, 24, 30, 37, 48, 51, 55, 58, 58, 62, 67, 71, 72, 74, 76, 79, 81, 81, 83, 84, 86, 88, 95, 99, 101, 107, 109, 109, 111, 113, 114, 118, 119, 125, 130], "ζ = 1/2": [20, 20, 26, 26, 44, 44, 54, 54, 61, 61, 63, 63, 71, 71, 73, 73, 80, 80, 81, 81, 87, 87, 89, 89, 99, 99, 108, 108, 110, 110, 116, 116, 117, 117, 128, 128]}}, "density_of_states": {"bin_width_cm-1": 10, "percent_of_modes": [0, 2, 4, 5, 6, 10, 8, 12, 12, 12, 9, 14, 5]}, "mean_frequency_cm-1": 80, "mean_frequency_by_element_cm-1": {"Ba": 76, "Sr": 79, "Sn": 84}, "debye_temperature_of_the_mean_frequency_K": 153, "widest_gap_cm-1": 0, "zero_point_energy_meV_per_atom": 14.8, "vibrational_free_energy_meV_per_atom": {"50 K": 13, "100 K": 3, "200 K": -33, "298 K": -80, "600 K": -271, "1000 K": -584}, "vibrational_entropy_J_per_K_mol_atoms": {"50 K": 11.8, "100 K": 25.4, "200 K": 41.6, "298 K": 51.3, "600 K": 68.6, "1000 K": 81.3}, "isochoric_heat_capacity_J_per_K_mol_atoms": {"50 K": 16.3, "100 K": 22.1, "200 K": 24.2, "298 K": 24.6, "600 K": 24.9, "1000 K": 24.9}, "isochoric_specific_heat_at_298_K_J_per_g_K": 0.215, "mean_on_site_force_constant_N_per_m": {"Ba": 55, "Sr": 36, "Sn": 55}, "rms_displacement_along_one_axis_at_298_K_Å": {"Ba": 0.161, "Sr": 0.165, "Sn": 0.15}, "rms_displacement_along_one_axis_at_0_K_Å": {"Ba": 0.046, "Sr": 0.054, "Sn": 0.047}, "rms_displacement_by_axis_at_298_K_Å": {"Ba": {"a": 0.214, "b": 0.129, "c": 0.123}, "Sr": {"a": 0.138, "b": 0.189, "c": 0.166}, "Sn": {"a": 0.181, "b": 0.135, "c": 0.129}}}, "ground_state": {"method": "r²SCAN", "program": "dft", "energy_above_hull_meV_per_atom": 73, "magnetic_order": "none"}, "notes_on_the_results": {"notes": ["The zone's boundary is listed only where a wave doubles the cell. The softest mode there has 45% of its kinetic energy on Ba, 30% on Sn and 25% on Sr.", "The spectrum has no gap wider than 6 cm⁻¹.", "The remaining notes are on the crystal's structure and ground state.", "The crystal lies 73 meV per atom above another structure of this formula, one built by analogy with a form of BaCaSn, in space group Pnma too but with its atoms arranged differently.", "In r²SCAN, a gap as narrow as this crystal's is often half the real one, or less."]}, "run_times": {"this_property": ["r²SCAN single point (12 atoms, 128 k-points): 55 s on 4 vCPUs (Intel Xeon).", "r²SCAN single point, 50 runs: from 15 s (12 atoms, 128 k-points) to 2.0 min (24 atoms, 64 k-points) on 16 vCPUs, summing to 53 min.", "r²SCAN DFPT permittivity and Born charges with their ground state (12 atoms, 90 k-points, further k-points of its own for the field's response): 2.4 min on 16 vCPUs (Intel Xeon).", "phonopy, phonon spectrum and thermal properties from given force constants (12 atoms): 2 s on 4 vCPUs (AMD EPYC).", "phonopy, phonon density of states from given force constants (12 atoms): 2 s on 4 vCPUs (AMD EPYC).", "phonopy, phonon dispersion from given force constants (12 atoms): 2 s on 4 vCPUs (AMD EPYC).", "Together these used 15 vCPU-hours."]}}